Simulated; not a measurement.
{"formula": "CuInHfS3", "space_group": "P2_1/m", "property": "band gap under pressure", "method": {"name": "r²SCAN, from cells of slightly less and more volume with the shape and atoms relaxed, at 0 K", "program": "dft", "known_error": "In our tests of r²SCAN on nine mostly stiff crystals without moments, the gap's dE/d ln V was on average 1.0 eV from the measured one and its dE/dP 7 meV per GPa, though a soft crystal's error per GPa can be many times that."}, "notes": ["The slopes leave out spin–orbit coupling, which can change them.", "The remaining notes are on the crystal's structure and ground state.", "r²SCAN puts Cu's and Ag's filled d levels too high, so such a compound's gap is typically 0.6 to 1.1 eV too narrow, and can close."], "caution": "Some of these results are doubtful; see the notes after them.", "structure": {"cell": {"a": 8.525, "b": 3.699, "c": 8.948, "beta": 110.8}, "sites": [["Cu", "2e", 0.08, 0.25, 0.1018], ["In", "2e", 0.2175, 0.25, 0.7574], ["Hf", "2e", 0.6837, 0.25, 0.6611], ["S", "2e", 0.124, 0.25, 0.3704], ["S", "2e", 0.5316, 0.25, 0.3493], ["S", "2e", 0.784, 0.25, 0.9584]], "relaxed_in": "r²SCAN", "starting_structure": "a calculated one from the Alexandria database"}, "values": {"gap_slope_with_pressure_meV_per_GPa": null, "gap_slope_with_log_volume_eV": null, "least_direct_gap_slope_with_log_volume_eV": null, "hydrostatic_bulk_modulus_GPa": 37.9}, "ground_state": {"method": "r²SCAN", "program": "dft", "energy_above_hull_meV_per_atom": 53, "band_gap_eV": 0.84, "band_gap_with_spin_orbit_eV": 0.84, "magnetic_order": "none"}, "notes_on_the_results": {"notes": ["With 2% less and more volume (steps of 0.02 in ln V), and the shape and atoms relaxed, the pressure changes by +0.81 and −0.71 GPa, which is a bulk modulus of 37.9 GPa. Each 1% of volume changes a by 0.58%, b by 0.18% and c by 0.38%, and the angles too.", "The r²SCAN gap changes by −48 meV when squeezed and by +19 meV when stretched. Those make no single slope. The squeezed side alone gives a dE/d ln V of 2.41 eV and the stretched side 0.96, and neither counts as a result.", "The least direct gap changes by −42 meV when squeezed and by +13 meV when stretched. Those make no single slope. The squeezed side alone gives a dE/d ln V of 2.08 eV and the stretched side 0.64, and neither counts as a result."]}, "run_times": {"this_property": ["r²SCAN relaxation in a fixed cell, 9 runs (12 atoms, 144 k-points): from 7 s (1 step) to 40 s (5 steps) on 16 vCPUs, summing to 3.2 min.", "r²SCAN single point with band energies, 3 runs (12 atoms, 100 k-points, bands at 62 k-points): 11 to 14 s each on 16 vCPUs (Intel Xeon), summing to 38 s.", "Together these used 61 vCPU-minutes."]}}